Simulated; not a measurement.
{"formula": "Lu(OH)2Cl", "space_group": "Pnma", "property": "relaxed structure and formation energy", "method": {"name": "r²SCAN+rVV10", "program": "dft", "known_error": "On layered crystals in our tests, it missed measured formation enthalpies by 0.08 eV per atom and volumes by 1.9% on average. Its competing phases and elements may have used one too. Put on one zero, their energies agreed within 0.13 meV per atom in nine of ten, but about one magnetic run in fifty ended in another state."}, "notes": ["The hull is built from a list of measured and predicted phases of these elements, in the same method. Most of those were relaxed by a learned potential and then loosely by DFT, which in a few left the potential's cell as it was.", "The formation energy leaves out zero-point energy, which matters with so much hydrogen.", "A label such as O1 counts that element's sites, in the structure's order.", "The gap in r²SCAN+rVV10 is typically 20 to 30% too narrow, by our tests."], "values": {"formation_energy_eV_per_atom": -2.32, "energy_above_hull_meV_per_atom": 0, "cohesive_energy_eV_per_atom": 5.03, "band_gap_eV": 5.36, "gap_is_direct": true, "least_direct_gap_eV": 5.36, "density_g_per_cm3": 6.03, "volume_Å3_per_atom": 11.22, "magnetic_order": "none", "dimensions_of_bonding": 2, "is_polar": false, "nearest_neighbours_Å": {"O–H": 0.97, "Lu–O": 2.28, "H–Cl": 2.44}, "neighbours": {"Lu": "6 O (3 at 2.28, 1 at 2.34 and 2 at 2.35 Å) and 2 Cl at 2.78 Å [1 more Cl at 3.68 Å]", "O1": "1 H at 0.97 Å and 3 Lu (2 at 2.28 and 1 at 2.34 Å)", "O2": "1 H at 0.97 Å and 3 Lu (1 at 2.28 and 2 at 2.35 Å)", "H1": "1 O at 0.97 Å, facing 1 Cl at 2.44 Å (O–H···Cl 173°)", "H2": "1 O at 0.97 Å, facing 2 Cl at 2.46 Å (O–H···Cl 134°)", "Cl": "3 H (1 at 2.44 and 2 at 2.46 Å) (bonded to other atoms) and 2 Lu at 2.78 Å (Lu–Cl–Lu 78°)"}, "shortest_distances_of_other_pairs_Å": {"Lu–Lu": 3.49}, "lowest_mixture_of_other_formulas": [{"formula": "LuCl3·6H2O", "space_group": "P2/c", "share_of_atoms": 0.524, "formation_energy_eV_per_atom": -1.408, "structure_is_by_analogy": true}, {"formula": "LuOCl", "space_group": "R-3m", "share_of_atoms": 0.286, "formation_energy_eV_per_atom": -3.455, "structure_is_by_analogy": true}, {"formula": "LuO(OH)", "space_group": "P2_1", "share_of_atoms": 0.191, "formation_energy_eV_per_atom": -2.893, "structure_is_from": "the Materials Project"}], "energy_above_that_mixture_meV_per_atom": -45}, "measured": ["Measured at 140 K: a = 12.609 Å, b = 3.509 Å and c = 6.184 Å (Zehnder et al., Inorganic Chemistry, 2010; COD 4315702). The relaxed volume is 1.6% smaller. In the measured cell, the relaxed fractional coordinates put every atom but H within 0.02 Å of its measured place, and every H within 0.15 Å. A measured place of H is often rough, above all where it was found with X-rays, which hardly see H and put it too near the atom that it is bonded to.", "Measured: volume 11.40 Å³/atom (140 K, diffraction)."], "structure": {"cell": {"a": 12.556, "b": 3.493, "c": 6.138}, "sites": [["Lu", "4c", 0.0537, 0.25, 0.2498], ["O", "4c", 0.0468, 0.25, 0.6306], ["O", "4c", 0.4197, 0.25, 0.5002], ["H", "4c", 0.1181, 0.25, 0.6919], ["H", "4c", 0.3465, 0.25, 0.4508], ["Cl", "4c", 0.2875, 0.25, 0.8877]], "relaxed_in": "r²SCAN+rVV10", "before_relaxation": {"source": "a measured one from the Crystallography Open Database", "space_group": "Pnma", "cell": {"a": 12.609, "b": 3.509, "c": 6.184}, "sites": [["Lu", "4c", 0.0532, 0.25, 0.2498], ["O", "4c", 0.0464, 0.25, 0.6298], ["O", "4c", 0.4201, 0.25, 0.5008], ["H", "4c", 0.116, 0.25, 0.67], ["H", "4c", 0.357, 0.25, 0.46], ["Cl", "4c", 0.2886, 0.25, 0.8866]]}}, "notes_on_the_results": {"notes": ["DFT reaches this structure both by itself and after a learned potential has taken the relaxation's first steps. No distortion of lower symmetry was looked for, except any that an order of spins or orbitals brings, so the crystal may be unstable against one.", "Through its 6 O and 2 Cl, Lu shares faces with 2 Lu, and edges with 4 Lu.", "The strongest bonds, judged by their lengths, form layers, and the shortest contact between those is H–Cl at 2.44 Å. Between atoms other than H it is O–Cl at 3.21 Å.", "The formation energy is relative to hcp Lu (ferromagnetic in r²SCAN+rVV10, unlike the real metal; the moments lower that metal by about 25 meV per Lu atom), O₂ molecules, H₂ molecules and Cl₂ molecules.", "Another structure of this formula, a measured one (COD 4315699) in space group P2_1/m, lies 1 meV per atom above the crystal, which counts as a tie, and has nearly the same volume.", "The relaxed crystal is itself among the listed phases, one from the Materials Project, and the Materials Project or the COD lists a sample in its space group.", "No moments survive from a start with parallel spins.", "The band gap is direct, at Γ."]}, "run_times": {"relaxation_and_ground_state": ["r²SCAN+rVV10 single point, 2 runs (24 atoms, 36 k-points, spin-polarised): 27 s each on 4 vCPUs (AMD EPYC).", "r²SCAN+rVV10 relaxation, 4 runs (24 atoms): from 11 s (24 k-points, 6 steps) to 16 s (36 k-points, 8 steps) on 16 vCPUs (AMD EPYC), summing to 51 s.", "r²SCAN+rVV10 single point with band energies (24 atoms, 36 k-points, bands at 70 k-points): 13 s on 16 vCPUs (AMD EPYC).", "r²SCAN+rVV10 single point with band energies (24 atoms, 36 k-points, bands at 4 k-points): 16 s on 4 vCPUs (AMD EPYC).", "Together these used 22 vCPU-minutes."]}}